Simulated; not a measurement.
{"formula": "HgInAsSe", "space_group": "R3m", "property": "lattice thermal conductivity", "of": {"temperature_K": 300}, "method": {"name": "the phonons' Boltzmann equation with three-phonon, four-phonon and isotope scattering but none by electrons, and wave-like tunnelling between branches, on forces from r²SCAN+rVV10", "program": "The DFT code, phono3py 4.13 and FourPhonon 1.3, with our own scripts for the force constants", "known_error": "In our test of r²SCAN near 300 K on 7 crystals with such strongly damped phonons, it was typically a factor of 1.4 from the measured value, and mostly too low. None of those was a metal or a magnet, or held hydrogen."}, "notes": ["The crystal is taken as perfectly ordered, and any mixing of its elements on one kind of site, as in a solid solution, would usually lower the conductivity, and greatly if their masses differ widely.", "The conductivity is a mean over directions, for the perfect lattice as it is at 0 K, whether or not that survives to this temperature.", "The force constants were fitted to the forces in 150 randomly displaced supercells, without the long-range forces of Born charges, which need a gap.", "The strongest bonds set the cubic forces' share, which says little of a loosely held atom.", "The carriers' medians are weighted by the heat that each mode carries, and that of the free path needn't be the product of the other two. These medians follow whichever modes still carry the heat, so more scattering can raise them.", "Branches are counted from the lowest at each wavevector.", "The phonons' mesh has 3,249 wavevectors, and a listed mode's share of the heat is that of all its equivalent wavevectors together. The modes nearest Γ also stand for the longer waves that the mesh misses, so their shares, and those of the lowest frequencies, depend on the mesh. The four-phonon rates are sampled at random, so the lifetime and share of a mode that is scattered mostly that way can be far off.", "Tunnelling between branches is in the conductivity, and is left out of the shares of the heat and of the medians.", "The grains' walls are taken to scatter every phonon. The values by axis within one grain have the bulk crystal's tunnelling.", "The heat capacity and the diffusivity too are the vibrations' alone.", "The supercells' electrons are smeared by 0.2 eV, which weakens any anomaly that comes from the Fermi surface.", "Wavevectors q are in the reciprocal axes of the conventional cell.", "The values leave out spin–orbit coupling."], "caution": "Some of these results are doubtful; see the notes after them.", "values": {"conductivity_W_per_m_K": 1.5, "conductivity_by_axis_W_per_m_K": {"a": 1.8, "b": 1.8, "c": 1.0}, "isotopically_pure_conductivity_W_per_m_K": 1.5, "conductivity_in_100_nm_grains_W_per_m_K": 1.2, "conductivity_by_axis_within_one_100_nm_grain_W_per_m_K": {"a": 1.4, "b": 1.4, "c": 0.74}, "frequency_below_which_heat_is_carried_in_100_nm_grains_cm-1": {"50%": 48, "90%": 115}, "percent_of_heat_by_the_lowest_three_branches_in_100_nm_grains": 35, "lattice_thermal_diffusivity_mm2_per_s": 1.1, "isochoric_heat_capacity_MJ_per_m3_K": 1.4, "heat_carriers": {"median_free_path_nm": 11, "median_speed_km_per_s": 1.5, "median_lifetime_ps": 7.1, "percent_of_heat_capacity_that_carries_half_the_heat": 3.3}, "frequency_below_which_heat_is_carried_cm-1": {"50%": 43, "90%": 91}, "percent_of_heat_by_frequency_cm-1": {"0 to 20": 25, "20 to 40": 21, "40 to 60": 30, "60 to 80": 11, "80 to 100": 4, "100 to 120": 2, "120 to 140": 3, "over 140": 4}, "percent_of_heat_by_branch": {"1": 11, "2": 18, "3": 16, "4": 26, "5": 20, "6": 5, "7 to 12": 5}, "modes_that_carry_the_most_heat": [{"branch": 1, "at": "q = (1/19, 0, 0)", "equivalent_wavevectors": 6, "frequency_cm-1": 8, "speed_km_per_s": 1.7, "lifetime_ps": 220, "percent_of_heat": 4.9}, {"branch": 2, "at": "q = (1/19, 0, 0)", "equivalent_wavevectors": 6, "frequency_cm-1": 8, "speed_km_per_s": 1.7, "lifetime_ps": 180, "percent_of_heat": 3.9}, {"branch": 3, "at": "q = (0, 0, 1/3)", "equivalent_wavevectors": 2, "frequency_cm-1": 19, "speed_km_per_s": 3.7, "lifetime_ps": 46, "percent_of_heat": 2.1}, {"branch": 3, "at": "q = (1/19, 0, 0)", "equivalent_wavevectors": 6, "frequency_cm-1": 16, "speed_km_per_s": 2.9, "lifetime_ps": 30, "percent_of_heat": 1.9}, {"branch": 2, "at": "q = (0, 0, 1/3)", "equivalent_wavevectors": 2, "frequency_cm-1": 8, "speed_km_per_s": 1.4, "lifetime_ps": 170, "percent_of_heat": 1.1}, {"branch": 1, "at": "q = (0, 0, 1/3)", "equivalent_wavevectors": 2, "frequency_cm-1": 8, "speed_km_per_s": 1.4, "lifetime_ps": 170, "percent_of_heat": 1.1}, {"branch": 2, "at": "q = (2/19, 0, 0)", "equivalent_wavevectors": 6, "frequency_cm-1": 15, "speed_km_per_s": 1.6, "lifetime_ps": 64, "percent_of_heat": 1.0}, {"branch": 1, "at": "q = (1/19, 0, 1/3)", "equivalent_wavevectors": 6, "frequency_cm-1": 12, "speed_km_per_s": 1.6, "lifetime_ps": 50, "percent_of_heat": 1.0}], "heat_capacity_weighted_anharmonic_linewidth_percent_of_frequency": 4.3, "that_linewidth_without_four_phonon_scattering_percent": 2.8, "cubic_forces_at_classical_thermal_displacements_percent_of_harmonic": 22, "four_phonon_percent_of_heat_carrying_phonons_scattering": 38, "tunnelling_percent_of_conductivity": 4}, "structure": {"cell": {"a": 4.311, "c": 21.274}, "sites": [["Hg", "3a", 0, 0, 0], ["In", "3a", 0, 0, 0.4926], ["As", "3a", 0, 0, 0.1207], ["Se", "3a", 0, 0, 0.6159]], "relaxed_in": "r²SCAN+rVV10", "starting_structure": "a calculated one, made by putting other elements into a structure from the Materials Project or the Crystallography Open Database and relaxing it with the learned potential PET-OMat"}, "ground_state": {"method": "r²SCAN+rVV10", "program": "dft", "energy_above_hull_meV_per_atom": 24, "magnetic_order": "none"}, "notes_on_the_results": {"notes": ["In r²SCAN+rVV10 the crystal has no gap, or one of under 0.1 eV. Heat that electrons carry, which is most of a good metal's, is left out, and so is their scattering of phonons. In our test, InAs, InSb and black phosphorus, whose calculated gaps are under 0.1 eV, came within 13% of their measured conductivities. Cu, TiC and θ-TaN came within 15% of the lattice's part in published calculations that have that scattering, but W was 4 times as high. Al was about 2 to 3.5 times as high as published even without it. TiN, HfN, TaC and NbC, which were checked for their high values, were 4 to 9 times as high as published lattice parts.", "The conductivity would be 77% higher without four-phonon scattering, and 2% lower in the relaxation-time approximation. The rise without four-phonon scattering is more than those collisions' share suggests, partly since it rests on modes with little other scattering, which are sampled coarsely.", "Our own correction for the longest sound waves, which phono3py's mesh samples poorly, gives 8% of the conductivity.", "Tunnelling isn't calculated again for the mean values without four-phonon scattering, with one isotope of each element and in grains, but is held at 0.06 W/(m K).", "By the fitted force constants, the lowest optical mode at Γ is 24 cm⁻¹, moving the atoms mostly perpendicular to c, with 38% of its kinetic energy on Hg, 36% on In and 22% on As; and the lowest mode of the waves that double the cell, at q = (0, 1/2, 1), is 18 cm⁻¹, moving the atoms mostly perpendicular to c, with 86% of its kinetic energy on Hg and 14% on Se. Under 40 cm⁻¹ the fit can be off by tens of cm⁻¹, and can hide a weak instability.", "At 300 K its phonons are strongly damped. Heat then also shifts their frequencies, which is left out, and can change the value by a third or more.", "A separate calculation of its harmonic spectrum, by frozen waves, found no imaginary mode at its own wavevectors.", "The remaining notes are on the crystal's structure and ground state.", "The ground state's bands, in r²SCAN+rVV10, touch or overlap only slightly, and that functional can close a real gap."]}, "run_times": {"this_property": ["Drawing of randomly displaced supercells: 1 s on 4 vCPUs (AMD EPYC).", "r²SCAN+rVV10 single point, 131 runs: from 19 s (16 atoms, 3×3×3 k-mesh) to 5.8 min (32 atoms, 18 k-points) on 4 vCPUs, summing to 3.2 h.", "r²SCAN+rVV10 single point, 22 runs: from 7 s (16 atoms, 3×3×3 k-mesh) to 55 s (20 atoms, 48 k-points) on 16 vCPUs, summing to 9.1 min.", "r²SCAN+rVV10 single point (32 atoms, 60 k-points): 5 s on one H100 GPU.", "phono3py and FourPhonon, phonon Boltzmann transport with three-phonon scattering and randomly sampled four-phonon processes, after a fit of force constants to given forces (4 atoms, 3,249 three-phonon q-points): 2.7 min on 16 vCPUs (AMD EPYC).", "Together these used 16 vCPU-hours and 5 s of an H100."]}}